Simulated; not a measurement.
{"formula": "Ni2RhCu5", "space_group": "Pbam", "property": "Bader charges", "method": {"name": "r²SCAN, with Bader's analysis of the density", "program": "our DFT code", "known_error": "In our tests on over 100 crystals, our DFT code's and VASP's mean charges of an element differed by 0.01 e in the median, and by about 0.3 e at most, in perchlorates, where our DFT code's match a calculation with all the electrons."}, "notes": ["A Bader charge is not an oxidation state: in a salt it's usually smaller, and in an alloy it also counts how the atoms share the space.", "Our own script averages the atoms' charges, and gives any maximum of the density on a bond between two like atoms of a non-metal or metalloid to those atoms.", "Electrons between the atoms, as in an electride, count as an atom's unless the density has a maximum there."], "structure": {"cell": {"a": 5.084, "b": 10.14, "c": 3.57}, "sites": [["Ni", "4g", 0.2482, 0.1252, 0], ["Rh", "2b", 0, 0, 0.5], ["Cu", "2d", 0, 0.5, 0.5], ["Cu", "4g", 0.2424, 0.3714, 0], ["Cu", "4h", 0.002, 0.7485, 0.5]], "relaxed_in": "r²SCAN", "starting_structure": "a calculated one from the Alexandria database"}, "values": {"mean_charges_e": {"Ni": 0.0, "Rh": -0.35, "Cu": 0.07}, "mean_basin_volumes_Å3": {"Ni": 11.2, "Rh": 14.9, "Cu": 11.0}}, "ground_state": {"method": "r²SCAN", "program": "our DFT code", "energy_above_hull_meV_per_atom": 54, "magnetic_order": "none"}, "run_times": {"this_property": ["Our DFT code, r²SCAN single point with Bader charges (16 atoms, 512 k-points): 43 s on 16 vCPUs (Intel Xeon)."]}}